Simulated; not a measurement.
{"formula": "Y3IrO", "space_group": "Cmcm", "property": "relaxed structure and formation energy", "method": {"name": "r²SCAN", "program": "dft", "known_error": "On compounds other than oxides and halides in our tests, it missed measured formation enthalpies by 0.06 eV per atom and volumes by 1.6% on average. Its competing phases and elements may have used one too. Put on one zero, their energies agreed within 0.13 meV per atom in nine of ten, but about one magnetic run in fifty ended in another state."}, "notes": ["A learned potential took the relaxation's first steps, and DFT finished it. No distortion of lower symmetry was looked for, except any that an order of spins or orbitals brings, so the crystal may be unstable against one.", "The values with spin–orbit coupling rest on a further run, with no atom moved. All the others leave it out.", "The hull is built from a list of measured and predicted phases of these elements, in the same method. Most of those were relaxed by a learned potential and then loosely by DFT, which in a few left the potential's cell as it was.", "In our tests the cohesive energies of 22 transition metals missed by 0.4 eV per atom on average, and a compound carries its elements' errors in proportion.", "The states at the Fermi level are averaged over about 0.1 eV.", "A label such as Y1 counts that element's sites, in the structure's order.", "The formation energy is relative to hcp Y (ferromagnetic in r²SCAN, unlike the real metal; the moments lower it by about 40 meV per atom), fcc Ir and O₂ molecules.", "Our list of phases has no other structure of this formula, so none was compared."], "values": {"formation_energy_eV_per_atom": -1.683, "energy_above_hull_meV_per_atom": 82, "cohesive_energy_eV_per_atom": 6.15, "band_gap_eV": 0.0, "states_at_fermi_level_per_eV_per_atom": 0.59, "unenhanced_sommerfeld_coefficient_mJ_per_K2_per_mol_of_atoms": 1.4, "density_g_per_cm3": 7.76, "volume_Å3_per_atom": 20.32, "magnetic_order": "none", "formation_energy_with_spin_orbit_eV_per_atom": -1.68, "band_gap_with_spin_orbit_eV": 0.0, "states_at_fermi_level_with_spin_orbit_per_eV_per_atom": 0.57, "dimensions_of_bonding": 3, "is_polar": false, "nearest_neighbours_Å": {"Y–O": 2.38, "Y–Ir": 2.86}, "neighbours": {"Y1": "2 O at 2.38 Å (142° apart), 2 Ir at 2.86 Å and 8 Y (4 at 3.48 and 4 at 3.50 Å)", "Y2": "2 O at 2.56 Å (93° apart), 3 Ir (2 at 2.90 and 1 at 3.11 Å) and 8 Y at 3.34 to 3.52 Å", "Ir": "8 Y (2 at 2.86, 4 at 2.90 and 2 at 3.11 Å)", "O": "6 Y (2 at 2.38 and 4 at 2.56 Å) [OY₆ octahedron, angles 87 to 93°]"}, "shortest_distances_of_other_pairs_Å": {"Ir–Ir": 3.72}, "lowest_mixture_of_other_formulas": [{"formula": "Y7Ir3", "space_group": "Pnma", "share_of_atoms": 0.667, "formation_energy_eV_per_atom": -0.713, "structure_is_by_analogy": true}, {"formula": "Y2O3", "space_group": "Ia-3", "share_of_atoms": 0.333, "formation_energy_eV_per_atom": -3.871, "structure_is_from": "the Materials Project"}], "energy_above_that_mixture_meV_per_atom": 82}, "structure": {"cell": {"a": 3.721, "b": 12.141, "c": 8.998}, "sites": [["Y", "4c", 0, 0.0631, 0.25], ["Y", "8f", 0, 0.3634, 0.0646], ["Ir", "4c", 0, 0.7417, 0.25], ["O", "4a", 0, 0, 0]], "relaxed_in": "r²SCAN", "before_relaxation": {"source": "a calculated one from the Alexandria database", "space_group": "Cmcm", "cell": {"a": 3.719, "b": 12.209, "c": 9.082}, "sites": [["Y", "4c", 0, 0.0627, 0.25], ["Y", "8f", 0, 0.3632, 0.0638], ["Ir", "4c", 0, 0.7434, 0.25], ["O", "4a", 0, 0, 0]]}}, "notes_on_the_results": {"notes": ["No lower state came from starting with parallel or opposed spins."]}, "run_times": {"relaxation_and_ground_state": ["The learned potential PET-MAD, first guess at the structure, which DFT may not use (10 atoms): 11 s on 4 vCPUs (AMD EPYC).", "r²SCAN single point (10 atoms, 81 k-points, spin-polarised): 6 s on 16 vCPUs (AMD EPYC).", "r²SCAN single point, 11 runs: from 7 s (10 atoms, 160 k-points, light settings) to 1.7 min (10 atoms, 160 k-points, spin-polarised, light settings) on 4 vCPUs, summing to 8.1 min.", "r²SCAN relaxation, 2 runs (10 atoms): 27 s (180 k-points, 6 steps) and 30 s (432 k-points, 4 steps) on 4 vCPUs (Intel Xeon).", "r²SCAN single point with band energies (10 atoms, 288 k-points, bands at 209 k-points): 19 s on 4 vCPUs (AMD EPYC 9R45).", "r²SCAN single point with density of states (10 atoms, 96 k-points, 768-point k-mesh for the density of states): 15 s on 4 vCPUs (Intel Xeon 6975P-C).", "r²SCAN+SOC single point with density of states (10 atoms, 96 k-points, 768-point k-mesh for the density of states): 65 s on 4 vCPUs (Intel Xeon 6975P-C).", "Together these used 45 vCPU-minutes."]}}